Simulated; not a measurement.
{"formula": "KTaO3", "space_group": "Pm-3m", "property": "sound speeds, the Debye temperature, and rough estimates of the thermal conductivity", "method": {"name": "Christoffel's equation for sound, starting from the crystal as relaxed in MS2", "program": "VASP 6.6.1", "run_in": "MS2", "by_quantity": ["Debye temperature, longitudinal speed of sound, transverse speed of sound: MS2, from the elastic constants"], "in_general": "The elastic constants, from strained cells in the ground state's own method, give the speeds and the Debye temperature. Cahill's model gives the conductivity of a glass, and Slack's formula a rough one for the crystal, with no scattering calculated and the anharmonicity guessed from Poisson's ratio. In our test on 51 measured crystals, with r²SCAN's elastic constants, Slack's was typically off by a factor of 2.6, either way. The ground state's own program gives the stresses. Our own scripts fit the elastic constants to them, and apply the published formulas."}, "values": {"longitudinal_sound_speed_of_a_polycrystal_in_km/s": 7.42, "shear_sound_speed_of_a_polycrystal_in_km/s": 4.36, "Debye_mean_of_the_sound_speeds_in_km/s": 4.79, "highest_sound_speed_in_any_direction_in_km/s": 8.12, "lowest_sound_speed_in_any_direction_in_km/s": 3.87, "acoustic_impedance_of_a_polycrystal_in_MRayl": 52.2, "Debye_temperature_from_the_elastic_constants_in_K": 612, "least_lattice_thermal_conductivity_at_300_K_by_Cahill's_model_in_W/(m_K)": 1.3, "lattice_thermal_conductivity_at_300_K_by_Slack's_formula_in_W/(m_K)": 51.1}, "structure": {"cell": {"a": 3.986}, "sites": [["K", "1a", 0, 0, 0], ["Ta", "1b", 0.5, 0.5, 0.5], ["O", "3c", 0, 0.5, 0.5]], "relaxed_in": "MS2", "starting_structure": "a measured one from the Crystallography Open Database"}, "notes_on_the_results": {"notes": ["Sound, from the elastic constants by VASP's MS2: in a polycrystal 7.42 km/s lengthwise and 4.36 in shear, from a bulk modulus of 209 GPa, a shear modulus of 134 GPa and a density of 7.03 g/cm³. Its acoustic impedance is 52.2 MRayl.", "The three waves' speeds in km/s are 8.12, 3.87 and 3.87 along a. Over all directions they range from 3.87 to 8.12.", "Debye temperature: 612 K, from a mean speed of 4.79 km/s, which is over the single crystal's directions and weights the slowest waves most.", "Cahill's model gives 1.30 W/(m K) at 300 K for the conductivity that its lattice would have as a glass, which is roughly the least that it could have.", "Slack's formula gives 51 W/(m K) at 300 K, for 5 atoms in the primitive cell and a Grüneisen parameter of 1.44, which is only guessed from Poisson's ratio, 0.24. No scattering of phonons was calculated."]}, "run_times": {"this_calculation": ["The learned potential PET-OMat, finite-difference Hessian to precondition DFT's relaxation, 2 runs (5 atoms): 1 s each on 4 vCPUs (AMD EPYC).", "VASP, MS2 relaxation in a fixed cell for the elastic constants, 2 runs (5 atoms, 250 k-points, 1 step): 44 to 53 s each on 4 vCPUs (Intel Xeon).", "Together these used 6.6 vCPU-minutes."]}}